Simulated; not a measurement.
{"material": "amorphous Al₀.₅Ti₀.₅O₁.₅N₀.₁₇ on monolayer MoS₂", "family": "amorphous insulators on monolayer channels", "design": {"channel": "MoS2", "host": "Ti", "guest": "Al", "share": 0.5, "nitrogen": 0.1}, "what": "one periodic stack of amorphous Al₀.₅Ti₀.₅O₁.₅N₀.₁₇ and monolayer MoS₂, with two interfaces", "formula": "Al24Mo12Ti24H8N8O76S24", "method": "A stack is periodic, with one perfect trigonal prismatic sheet of 12 formula units between the two faces of a film of the insulator. The film was melted and quenched alone by the learned potential PET-MAD, with every mass set to 25 u, and four hydrogens on each face, which extra anions balance (two H₂O in an oxide). Restraints kept it within 21 Å, the anions apart, and each hydrogen on an anion near its face. That potential, with D3's dispersion, laid the sheet on the film and set the stack's height. Then r²SCAN+rVV10 relaxed its atoms for up to about eight steps at Γ, and r²SCAN at one other k-point lined up the sheet and the film's middle by the potentials at their atoms. The insulator's edges are medians over 6 cells of the glass alone, which PET-MAD quenched and r²SCAN relaxed. They are from PBE0 with 1/ε∞ of exact exchange, in one snapshot of PET-MAD's zero-point and 300 K vibrations. The sheet is cut from the 2H crystal, as r²SCAN+rVV10 relaxes that. Its edges are the free sheet's in HSE06, each moved as spin–orbit coupling moves r²SCAN's. The code is our DFT code, but for the crystal, the spin–orbit shifts and the glass's ε∞, which are VASP's.", "check_against_measurements": {"summary": "This method failed its check, against 20 barriers for holes by photoemission on MoS₂ and WS₂ of one or more layers. A change of insulator was 1.31 eV off (root mean square), where 0.5 was allowed and predicting no change gives 1.28. The values were 1.0 eV off, and the worst, one each of TiO₂ and ZnO, 2.5 eV. Three changes of channel on silica were 0.95 eV off, against 0.57. Six conduction edges by internal photoemission were from 0.4 eV too low to 1.4 eV too high. These figures are from before hydrogen was tethered to the anions in the melt. The channel's gap, which the barrier for electrons subtracts, is unchecked, as are the density, the permittivity and the bonds.", "properties": {}}, "caveats": ["The barriers rest on the dipoles of the film's faces, which the potential and the assumed amount of hydrogen set, and the standard errors leave that out. The potential feels no long-range field, and nothing keeps a film unpolarised. So a stack's barriers are for the film's middle, between faces whose own can differ by 2 eV. An insulator that is grown on a sheet may meet it quite differently, and its screening of the sheet's gap isn't included.", "A stack has a gap if r²SCAN gives it over 0.3 eV at its one k-point. The others are averaged in, and the mean is unsound if they are the majority.", "By our own rule, a cell is partly crystallised if its cations' strongest Bragg peak is over half a perfect crystal's. Glassy ones have 0.15 to 0.4 of it, and some lie between.", "The hybrid's gaps of these glasses can miss those of real films by about 2 eV either way. Silica's is 9.9 eV against a measured 8.9 (Afanas'ev and Stesmans, 2000).", "The quick quench leaves defects in some films, such as molecules of water, or silicon with under four anions."], "against_photoemission": "This very pair wasn't compared. In the check's Al₂O₃ on monolayer MoS₂, the insulator's conduction edge over the channel's valence edge is 0.31 eV above one group's measured value, and the barrier for holes is 0.61 eV below one group's measured value. In the check's Al₂O₃ on multilayer MoS₂, the barrier for holes is within 0.1 eV of the median of 2 series of measurements (whose values span 0.0 eV). In the check's TiO₂ on monolayer MoS₂, the barrier for holes is within 0.1 eV of one group's measured value. In the check's TiO₂ on multilayer MoS₂, the barrier for holes is 2.49 eV above one group's measured value. Those two groups' measurements conflict by about 2.5 eV, once the calculated change with thickness is allowed for. In the check's Al₀.₅₇Hf₀.₄₃O₁.₇₂ on multilayer MoS₂, the barrier for holes is 0.18 eV below one group's measured value. In the check's Al₀.₇₁Hf₀.₂₉O₁.₆₅ on multilayer MoS₂, the barrier for holes is 0.25 eV below one group's measured value. Nitrogen moves the valence edge, and this design may miss by another amount.", "this_stack": {"electron_barrier_ev": 1.135, "hole_barrier_ev": 1.641, "r2scan_gap_at_one_k_point_ev": 2.135}, "mean_of_all_stacks": {"electron_barrier_ev": 1.05, "hole_barrier_ev": 1.733, "percent_with_a_gap": 100.0}, "partly_crystallised": false, "strongest_bragg_peak_of_the_cations": 0.216, "closest_pair_across_without_hydrogen": {"atoms": "S–O", "angstrom": 2.9}, "hydrogens_on_no_anion": 0, "oxygens_with_two_or_more_hydrogens": 2, "quench_ps": 13.8, "structure_from_learned_potential": {"lattice_angstrom": [[11.0, 0.0, 0.0], [-5.5, 9.526, 0.0], [0.0, 0.0, 27.298]], "sites_fractional": [["Mo", 0.1615, 0.6685, 0.0617], ["S", 0.827, 0.3333, 0.005], ["S", 0.8267, 0.3347, 0.1189], ["Mo", 0.3273, 0.0014, 0.062], ["S", 0.9943, 0.6678, 0.0046], ["S", 0.9944, 0.6685, 0.1173], ["Mo", 0.1607, 0.1677, 0.0622], ["S", 0.8265, 0.8345, 0.0044], ["S", 0.8257, 0.833, 0.1181], ["Mo", 0.3273, 0.5013, 0.0621], ["S", 0.994, 0.1682, 0.0053], ["S", 0.9931, 0.1669, 0.1191], ["Mo", 0.4932, 0.8346, 0.0618], ["S", 0.1597, 0.5009, 0.006], ["S", 0.1604, 0.5017, 0.119], ["Mo", 0.4939, 0.3346, 0.062], ["S", 0.1614, 0.0022, 0.0048], ["S", 0.1599, 0.0006, 0.1187], ["Mo", 0.6597, 0.6673, 0.0612], ["S", 0.3272, 0.3346, 0.0052], ["S", 0.3274, 0.3349, 0.1191], ["Mo", 0.8263, 0.0004, 0.0618], ["S", 0.4927, 0.6678, 0.0048], ["S", 0.4945, 0.6687, 0.1187], ["Mo", 0.6602, 0.1677, 0.062], ["S", 0.3274, 0.8356, 0.0051], ["S", 0.3271, 0.835, 0.1187], ["Mo", 0.8266, 0.5003, 0.0614], ["S", 0.4941, 0.1682, 0.0052], ["S", 0.4938, 0.1683, 0.119], ["Mo", 0.9937, 0.835, 0.0613], ["S", 0.6597, 0.5005, 0.0046], ["S", 0.6608, 0.5022, 0.1185], ["Mo", 0.9931, 0.334, 0.0624], ["S", 0.6598, 0.0013, 0.005], ["S", 0.66, 0.001, 0.1188], ["O", 0.2346, 0.7149, 0.566], ["Ti", 0.6196, 0.6178, 0.707], ["O", 0.0169, 0.2547, 0.8434], ["O", 0.1259, 0.1015, 0.7555], ["O", 0.6594, 0.6048, 0.5721], ["O", 0.9251, 0.9025, 0.4952], ["Ti", 0.301, 0.3909, 0.3786], ["Ti", 0.8696, 0.934, 0.6216], ["Al", 0.8992, 0.2796, 0.5184], ["O", 0.3668, 0.5886, 0.8261], ["Al", 0.6157, 0.2251, 0.5338], ["Al", 0.4672, 0.8275, 0.6758], ["O", 0.369, 0.9066, 0.6924], ["N", 0.5154, 0.6481, 0.4898], ["Ti", 0.7105, 0.0221, 0.3837], ["Ti", 0.4571, 0.1159, 0.6701], ["O", 0.9131, 0.4096, 0.4717], ["N", 0.1843, 0.4134, 0.7556], ["O", 0.9141, 0.5828, 0.6389], ["O", 0.7826, 0.0417, 0.6269], ["Al", 0.6336, 0.9883, 0.5868], ["O", 0.3412, 0.5229, 0.5815], ["O", 0.3959, 0.1384, 0.4181], ["O", 0.6364, 0.3369, 0.4845], ["Al", 0.3175, 0.4855, 0.6474], ["Al", 0.9352, 0.6247, 0.2855], ["Al", 0.5294, 0.6003, 0.4262], ["O", 0.1712, 0.2007, 0.3941], ["O", 0.9286, 0.633, 0.4144], ["O", 0.8433, 0.3099, 0.66], ["O", 0.5834, 0.0831, 0.6337], ["O", 0.749, 0.5759, 0.722], ["O", 0.6219, 0.9575, 0.7135], ["Ti", 0.1253, 0.8453, 0.3583], ["O", 0.6997, 0.9502, 0.453], ["Ti", 0.4349, 0.9634, 0.7578], ["O", 0.1632, 0.575, 0.403], ["O", 0.4393, 0.0977, 0.527], ["O", 0.3287, 0.1865, 0.2353], ["O", 0.3777, 0.347, 0.329], ["O", 0.538, 0.147, 0.7288], ["O", 0.4028, 0.6028, 0.3853], ["O", 0.9421, 0.7572, 0.327], ["Ti", 0.026, 0.3816, 0.6972], ["Al", 0.8849, 0.0227, 0.4647], ["O", 0.3192, 0.7549, 0.8868], ["Al", 0.1702, 0.9698, 0.7382], ["O", 0.156, 0.9001, 0.5176], ["Ti", 0.9325, 0.6249, 0.7028], ["Ti", 0.3655, 0.5945, 0.7553], ["O", 0.8852, 0.364, 0.358], ["O", 0.708, 0.8488, 0.5598], ["Al", 0.0983, 0.5313, 0.4626], ["Al", 0.854, 0.4193, 0.6111], ["O", 0.0759, 0.617, 0.3111], ["Al", 0.746, 0.1248, 0.6761], ["O", 0.5494, 0.9236, 0.811], ["Al", 0.3476, 0.731, 0.3981], ["O", 0.1252, 0.3661, 0.3456], ["O", 0.5304, 0.1687, 0.3219], ["O", 0.7272, 0.1573, 0.5421], ["O", 0.5291, 0.8964, 0.3684], ["O", 0.822, 0.1037, 0.3281], ["Al", 0.3982, 0.763, 0.8317], ["Ti", 0.2753, 0.1725, 0.2977], ["O", 0.4444, 0.4659, 0.7358], ["O", 0.9984, 0.5094, 0.7269], ["Al", 0.5192, 0.3165, 0.4354], ["O", 0.4272, 0.3489, 0.5481], ["Ti", 0.454, 0.0382, 0.3689], ["O", 0.1395, 0.4719, 0.6422], ["O", 0.7217, 0.7676, 0.6587], ["Ti", 0.7925, 0.6161, 0.3698], ["N", 0.3864, 0.8113, 0.4612], ["N", 0.1018, 0.9131, 0.4161], ["O", 0.9838, 0.9992, 0.6772], ["Al", 0.0693, 0.9894, 0.5461], ["O", 0.0243, 0.0913, 0.5896], ["O", 0.2905, 0.8399, 0.3694], ["Ti", 0.004, 0.1652, 0.3473], ["O", 0.4922, 0.2854, 0.6446], ["O", 0.7695, 0.4952, 0.3111], ["Ti", 0.3652, 0.4765, 0.51], ["O", 0.2878, 0.3048, 0.8148], ["O", 0.2014, 0.1385, 0.4952], ["O", 0.0903, 0.1243, 0.2979], ["O", 0.4943, 0.9084, 0.5424], ["O", 0.9037, 0.045, 0.4004], ["O", 0.5087, 0.5347, 0.6445], ["Ti", 0.3045, 0.8527, 0.5168], ["N", 0.2271, 0.3004, 0.6708], ["Al", 0.2161, 0.0996, 0.4328], ["O", 0.3763, 0.6421, 0.6874], ["O", 0.9696, 0.9436, 0.2124], ["Al", 0.5972, 0.7051, 0.6064], ["Ti", 0.1725, 0.5323, 0.5697], ["O", 0.6466, 0.1468, 0.3959], ["Al", 0.6639, 0.8992, 0.7696], ["O", 0.8368, 0.9663, 0.78], ["Ti", 0.197, 0.3889, 0.8296], ["O", 0.9328, 0.8344, 0.5814], ["O", 0.8332, 0.6363, 0.4959], ["O", 0.2947, 0.9771, 0.781], ["Al", 0.7947, 0.7452, 0.5362], ["O", 0.1198, 0.6927, 0.4816], ["O", 0.0419, 0.7999, 0.7236], ["O", 0.9304, 0.6668, 0.2258], ["O", 0.2535, 0.0158, 0.3293], ["O", 0.9677, 0.4107, 0.5664], ["Al", 0.9563, 0.0607, 0.7362], ["O", 0.1875, 0.4769, 0.8962], ["Ti", 0.0186, 0.781, 0.4687], ["Al", 0.331, 0.1654, 0.5377], ["O", 0.2346, 0.0786, 0.5889], ["Ti", 0.7097, 0.3238, 0.3493], ["O", 0.908, 0.1841, 0.7157], ["O", 0.9589, 0.1787, 0.4939], ["O", 0.3371, 0.7491, 0.7692], ["O", 0.6899, 0.6839, 0.3953], ["O", 0.5829, 0.718, 0.7554], ["Ti", 0.1602, 0.1274, 0.6431], ["Al", 0.8006, 0.4821, 0.4591], ["N", 0.6809, 0.4237, 0.3989], ["Al", 0.0622, 0.488, 0.3509], ["N", 0.1974, 0.4788, 0.5037], ["Ti", 0.2694, 0.3014, 0.7419], ["O", 0.6912, 0.3663, 0.5796], ["O", 0.5244, 0.8143, 0.6193], ["N", 0.4143, 0.4061, 0.4388], ["Ti", 0.5465, 0.8343, 0.4921], ["Ti", 0.5582, 0.4211, 0.5977], ["O", 0.2637, 0.0666, 0.685], ["H", 0.9534, 0.8497, 0.2187], ["H", 0.9916, 0.9912, 0.2435], ["H", 0.4067, 0.1877, 0.2189], ["H", 0.9836, 0.653, 0.2009], ["H", 0.9598, 0.1575, 0.834], ["H", 0.3328, 0.8307, 0.9076], ["H", 0.233, 0.5806, 0.9001], ["H", 0.101, 0.4312, 0.9144]]}, "structure_after_r2scan": {"lattice_angstrom": [[11.0, 0.0, 0.0], [-5.5, 9.526, 0.0], [0.0, 0.0, 27.298]], "sites_fractional": [["Mo", 0.1561, 0.6535, 0.0629], ["S", 0.8217, 0.3187, 0.0058], ["S", 0.8214, 0.3201, 0.1204], ["Mo", 0.3214, 0.9867, 0.0633], ["S", 0.989, 0.6532, 0.0054], ["S", 0.9888, 0.6528, 0.1187], ["Mo", 0.1552, 0.1533, 0.0635], ["S", 0.822, 0.8205, 0.0054], ["S", 0.8209, 0.8182, 0.1197], ["Mo", 0.3222, 0.4865, 0.0632], ["S", 0.9888, 0.1532, 0.0062], ["S", 0.9882, 0.1528, 0.1208], ["Mo", 0.4889, 0.8201, 0.0631], ["S", 0.1547, 0.4857, 0.0067], ["S", 0.1555, 0.4869, 0.1205], ["Mo", 0.4884, 0.32, 0.0631], ["S", 0.1556, 0.9876, 0.0059], ["S", 0.1543, 0.9858, 0.1206], ["Mo", 0.6553, 0.653, 0.0624], ["S", 0.3215, 0.3197, 0.0061], ["S", 0.3222, 0.3203, 0.1206], ["Mo", 0.822, 0.9862, 0.0633], ["S", 0.4879, 0.6531, 0.0057], ["S", 0.4895, 0.6534, 0.1201], ["Mo", 0.6551, 0.1529, 0.0633], ["S", 0.3226, 0.821, 0.006], ["S", 0.3219, 0.8199, 0.1204], ["Mo", 0.8212, 0.4857, 0.0625], ["S", 0.4884, 0.1531, 0.0061], ["S", 0.4882, 0.1533, 0.1205], ["Mo", 0.9885, 0.8205, 0.0626], ["S", 0.6545, 0.4857, 0.0054], ["S", 0.6557, 0.4871, 0.12], ["Mo", 0.9881, 0.3193, 0.0635], ["S", 0.6555, 0.9867, 0.006], ["S", 0.6554, 0.9862, 0.1205], ["O", 0.2377, 0.7181, 0.5677], ["Ti", 0.6231, 0.6219, 0.7066], ["O", 0.0059, 0.2619, 0.8384], ["O", 0.1292, 0.1047, 0.7546], ["O", 0.6635, 0.609, 0.5724], ["O", 0.9295, 0.9054, 0.4948], ["Ti", 0.3063, 0.3946, 0.3779], ["Ti", 0.8757, 0.9417, 0.6201], ["Al", 0.9016, 0.2817, 0.518], ["O", 0.3627, 0.5943, 0.8256], ["Al", 0.6185, 0.2279, 0.5337], ["Al", 0.4692, 0.8287, 0.676], ["O", 0.3732, 0.9113, 0.6912], ["N", 0.5141, 0.652, 0.4898], ["Ti", 0.7168, 0.0234, 0.384], ["Ti", 0.4588, 0.1164, 0.669], ["O", 0.9173, 0.4126, 0.4716], ["N", 0.1855, 0.4191, 0.7542], ["O", 0.9158, 0.5857, 0.6387], ["O", 0.7855, 0.0458, 0.6268], ["Al", 0.6366, 0.9901, 0.5865], ["O", 0.3378, 0.5204, 0.5815], ["O", 0.4007, 0.1423, 0.4177], ["O", 0.6396, 0.3401, 0.4844], ["Al", 0.3181, 0.4879, 0.6475], ["Al", 0.9384, 0.6305, 0.2851], ["Al", 0.5313, 0.6043, 0.4263], ["O", 0.1773, 0.2025, 0.3913], ["O", 0.9308, 0.6335, 0.4148], ["O", 0.8438, 0.3127, 0.6599], ["O", 0.5865, 0.0863, 0.6327], ["O", 0.7474, 0.5728, 0.7219], ["O", 0.6241, 0.9602, 0.7131], ["Ti", 0.1278, 0.8471, 0.3569], ["O", 0.7052, 0.9505, 0.4532], ["Ti", 0.4402, 0.9694, 0.7569], ["O", 0.1673, 0.585, 0.4028], ["O", 0.4422, 0.101, 0.5275], ["O", 0.3283, 0.1864, 0.2366], ["O", 0.3833, 0.3518, 0.3285], ["O", 0.5432, 0.1523, 0.7272], ["O", 0.4054, 0.607, 0.3856], ["O", 0.9419, 0.7586, 0.3277], ["Ti", 0.025, 0.3857, 0.6976], ["Al", 0.8897, 0.0262, 0.4648], ["O", 0.3119, 0.7645, 0.8832], ["Al", 0.1722, 0.9718, 0.7377], ["O", 0.1582, 0.9024, 0.5176], ["Ti", 0.9317, 0.6269, 0.7027], ["Ti", 0.3695, 0.5979, 0.7555], ["O", 0.892, 0.3653, 0.3594], ["O", 0.7163, 0.8544, 0.561], ["Al", 0.1014, 0.536, 0.4621], ["Al", 0.8559, 0.4221, 0.611], ["O", 0.079, 0.6244, 0.3119], ["Al", 0.7477, 0.128, 0.6759], ["O", 0.5521, 0.9286, 0.8102], ["Al", 0.3532, 0.7381, 0.3966], ["O", 0.133, 0.3759, 0.3456], ["O", 0.5372, 0.1679, 0.3239], ["O", 0.7288, 0.1581, 0.5411], ["O", 0.5357, 0.896, 0.3695], ["O", 0.8228, 0.1064, 0.328], ["Al", 0.397, 0.7699, 0.8301], ["Ti", 0.268, 0.1765, 0.2981], ["O", 0.445, 0.468, 0.737], ["O", 0.9944, 0.5116, 0.7278], ["Al", 0.5228, 0.3201, 0.4352], ["O", 0.4311, 0.3532, 0.5477], ["Ti", 0.4654, 0.0426, 0.3718], ["O", 0.1404, 0.4754, 0.6433], ["O", 0.7263, 0.7697, 0.6599], ["Ti", 0.7951, 0.6173, 0.3702], ["N", 0.3888, 0.82, 0.4599], ["N", 0.1065, 0.9143, 0.4156], ["O", 0.9877, 0.005, 0.6766], ["Al", 0.0733, 0.9934, 0.5457], ["O", 0.0263, 0.0951, 0.5887], ["O", 0.301, 0.8508, 0.3669], ["Ti", 0.0061, 0.1756, 0.3472], ["O", 0.4894, 0.2856, 0.6433], ["O", 0.7764, 0.4956, 0.3108], ["Ti", 0.3667, 0.4795, 0.5104], ["O", 0.2796, 0.3089, 0.8161], ["O", 0.2057, 0.1413, 0.4939], ["O", 0.0857, 0.1358, 0.2956], ["O", 0.4947, 0.907, 0.5426], ["O", 0.91, 0.0531, 0.4007], ["O", 0.5107, 0.5381, 0.6444], ["Ti", 0.3032, 0.8523, 0.5174], ["N", 0.2309, 0.3033, 0.671], ["Al", 0.2205, 0.1021, 0.4314], ["O", 0.3784, 0.6438, 0.6873], ["O", 0.944, 0.9501, 0.2128], ["Al", 0.6045, 0.7102, 0.6074], ["Ti", 0.1732, 0.5343, 0.5696], ["O", 0.6539, 0.1473, 0.3985], ["Al", 0.6666, 0.9025, 0.7694], ["O", 0.8396, 0.9687, 0.7792], ["Ti", 0.1889, 0.3948, 0.828], ["O", 0.9385, 0.8388, 0.5814], ["O", 0.8368, 0.6391, 0.496], ["O", 0.2985, 0.9811, 0.78], ["Al", 0.8004, 0.7484, 0.5367], ["O", 0.123, 0.6952, 0.483], ["O", 0.0419, 0.8025, 0.7235], ["O", 0.9383, 0.6869, 0.2274], ["O", 0.2411, 0.016, 0.3267], ["O", 0.9688, 0.4112, 0.5665], ["Al", 0.9593, 0.0641, 0.7355], ["O", 0.1716, 0.4872, 0.8928], ["Ti", 0.0218, 0.7839, 0.4685], ["Al", 0.3348, 0.1701, 0.5369], ["O", 0.2366, 0.0838, 0.5878], ["Ti", 0.7167, 0.3273, 0.3486], ["O", 0.91, 0.1875, 0.7156], ["O", 0.9632, 0.1814, 0.4945], ["O", 0.3439, 0.7563, 0.7667], ["O", 0.6935, 0.685, 0.3966], ["O", 0.5856, 0.7212, 0.7555], ["Ti", 0.1657, 0.131, 0.6435], ["Al", 0.8039, 0.4842, 0.4589], ["N", 0.6842, 0.4242, 0.3984], ["Al", 0.067, 0.4949, 0.3511], ["N", 0.1997, 0.4833, 0.5035], ["Ti", 0.27, 0.3062, 0.743], ["O", 0.693, 0.3683, 0.5798], ["O", 0.5288, 0.8166, 0.6196], ["N", 0.4182, 0.4103, 0.4385], ["Ti", 0.5466, 0.8392, 0.4909], ["Ti", 0.5602, 0.4243, 0.598], ["O", 0.2652, 0.0663, 0.6843], ["H", 0.942, 0.8628, 0.2205], ["H", 0.9865, 0.0103, 0.2409], ["H", 0.3899, 0.1565, 0.2229], ["H", 0.9694, 0.6634, 0.1979], ["H", 0.9539, 0.1624, 0.8314], ["H", 0.3156, 0.8402, 0.9017], ["H", 0.2185, 0.5907, 0.8969], ["H", 0.0865, 0.4419, 0.9118]]}, "definitions": "The barrier for holes is the channel's valence edge less the insulator's, and that for electrons is the insulator's conduction edge less the channel's. By our own rule, the glass's valence edge passes over one filled level for every 20 anions, which in oxides usually puts it 0.2 to 0.7 eV under the highest, and with nitrogen can put it further. Its conduction edge passes over up to as many empty levels that are spread over fewer than ten atoms.", "run_times": ["r²SCAN and HSE06 on the channel in our DFT code, 2 runs (3 to 12 atoms): 8 to 30 s each on 16 vCPUs (AMD EPYC, Intel Xeon).", "melt, quench and vibrations of the glass with PET-MAD, 6 runs (112 atoms): 2,227 to 2,305 s each on 4 vCPUs (AMD EPYC).", "r²SCAN relaxation of the glass in our DFT code, 6 runs (112 atoms): 220 to 938 s each on 16 vCPUs (AMD EPYC).", "levels of the glass in our DFT code, once with HSE06 and twice with dielectric-dependent PBE0, 6 runs (112 atoms): 280 to 652 s each on 16 vCPUs (AMD EPYC).", "melt and quench of the film with PET-MAD, 16 runs (140 atoms): 2,239 to 4,542 s each on 4 vCPUs (AMD EPYC).", "relaxation of the sheet on the film with PET-MAD and D3, 16 runs (176 atoms): 409 to 1,082 s each on 4 vCPUs (AMD EPYC).", "r²SCAN+rVV10 relaxation of the stack in our DFT code, 16 runs (176 atoms): 71 to 265 s each on 16 vCPUs (AMD EPYC, Intel Xeon)."]}